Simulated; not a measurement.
{"property": "migration barrier of a dopant or an impurity", "host": "HfO2", "host_structure": "polar orthorhombic", "guest": "Cu", "defect": "interstitial Cu", "charge": 1, "unpaired_electrons": 0, "choice_of_charge": "A rough first look in r²SCAN tried the charges +2, +1 and 0. This one was taken as the lowest of those over part of the gap. It needn't be the stable one at a given Fermi level.", "definition": "The highest point of the lowest path that was found on which the guest can travel without end in at least one direction, counted from the defect's lowest form (a form is a relaxed local minimum), at a fixed charge and spin. As for diffusion in equilibrium, the path needn't pass through that form, though a guest that starts there has to get out of it first. The guest may take a host atom's site while that atom stays beside it (within 3.3 Å for the lowest form, unless the path has a lower one, and about 4.7 Å on the way, or 0.3 Å more in the larger cell). It leaves out the energy to form the defect, and any trapping at others.", "method": "Plane-wave PAW DFT in our DFT code, on the host's r²SCAN lattice, with the supercell fixed and all atoms free. Forms were relaxed from many starts and joined by climbing-image elastic bands, in r²SCAN at 420 eV, in 96 sites with one mean-value k-point. The search then went on from its low forms and hops in 288 sites with the Γ point. In all it took 72 relaxations and 23 bands in r²SCAN. r²SCAN's barrier is from single points on the deciding structures, at 520 eV with one mean-value k-point. HSE06's adds to each of those the change from r²SCAN to HSE06 in the 96-site cell, where both relaxed the forms and the bands. HSE06 had no search of its own. The barrier has no spin polarisation. Single points at 420 eV, with the searches' k-points, then tested the lowest form and the highest saddle against r²SCAN's triplet and, if that lay under 2.5 eV above, against a start with opposite spins. Warnings about magnetism can come from those. A charged cell has a uniform background, and no correction, which would nearly cancel in a barrier. There is no zero-point, thermal, spin–orbit or added dispersion term.", "known_errors": "Against measured barriers of interstitials, r²SCAN missed 13 in covalent semiconductors, mostly silicon, by 0.11 eV on average (at worst 0.75 too low); 5 of H, Li and He in TiO₂, SnO₂ and In₂O₃ by 0.42 eV on average (at worst 1.15 too low); and 10 loosely measured ones, most in nitrides, by 0.43 eV on average (at worst 1.15 too low). HSE06 did about as well. None was of a halogen or in HfO₂, ZrO₂ or Al₂O₃, and a measured barrier can include trapping or be along a harder direction. The search can miss a lower form or path. A second one, with other random starts and twice the effort, moved 3 of 97 barriers by over 0.1 eV. VASP, on the same structures, came within 0.02 eV of 18 r²SCAN barriers of closed-shell defects in hosts with a gap, on average, and 0.11 at worst.", "migration_barrier_eV": {"r2SCAN": 1.09, "HSE06": 1.16}, "r2SCAN_barrier_is_for_travel": "along [0 0 1]", "directions": {"about": "These are r²SCAN's as relaxed, and those by extent count from form A. Directions and planes are in the conventional cell, and stand for their equivalents, which together may span more dimensions than one path does. All but the lowest had a lighter search, and so are upper bounds.", "r2SCAN_barriers_by_extent_of_travel_eV": {"along [0 0 1]": 1.09, "within the (0 1 0) plane": 1.6, "in all three dimensions": 2.64}}, "path": {"about": "Structures and energies here are r²SCAN's as relaxed, before the final single points, and energies count from form A. A letter stands for all of a form's copies by symmetry, and a hop may be taken either way. Up to five of the lowest forms are listed, with those on the path. Other atoms than those named may lie well off their sites.", "forms": {"A": {"r2SCAN_energy_eV": 0.0, "is": "Cu between the sites. Nearest to the guest are 2 O at 1.86 to 1.94 Å and 3 O at 2.15 to 2.16 Å."}}, "hops": [{"hop": 1, "between": ["A", "A"], "largest_moves": "Cu by 3.0 Å", "r2SCAN_energies_along_it_eV": [0.0, 0.15, 0.58, 0.93, 1.09, 0.85, 0.25, 0.0], "is_the_highest": true}], "a_sequence_of_hops_that_repeats": [1], "at_the_highest_saddle": "Nearest to the guest are 2 O at 1.79 to 1.83 Å and 1 O at 2.10 Å."}, "r2SCAN_as_relaxed_by_sites_in_the_supercell_eV": {"96": 1.04, "288": 1.09, "96, for the larger cell's form and saddle": 1.04}, "structures": {"about": "The cells are the host's r²SCAN ones. The atoms are those within 4.5 Å of the guest, in Å from it, as r²SCAN relaxed them. The saddle needn't lie beside the lowest form.", "space_group": "Pca2_1 (29)", "conventional_cell_ang": [[5.246, 0.0, 0.0], [0.0, 5.03, 0.0], [0.0, 0.0, 5.059]], "supercell_ang": [[10.493, 0.0, 10.118], [10.493, 0.0, -10.118], [0.0, 15.091, -10.118]], "lowest_form": ["Cu 0.00 0.00 0.00", "O 1.31 0.81 -1.04", "O -0.96 -1.33 1.03", "O -0.73 -1.33 -1.51", "O -1.42 1.35 -0.88", "O -0.17 1.38 1.66", "Hf -2.49 -0.35 -0.22", "Hf 0.35 2.54 -0.23", "Hf 0.73 -0.34 2.44", "O 1.73 -1.74 1.09", "Hf 0.33 -2.75 -0.20", "O 1.90 -1.66 -1.47", "Hf 0.69 -0.36 -2.82", "O 2.44 0.65 1.62", "Hf 2.99 -0.34 -0.20", "O -2.86 0.66 1.60", "O -0.21 1.35 -3.46", "Hf -1.95 2.34 2.31", "O -0.71 -1.33 3.59", "O 1.73 3.35 1.06", "O -0.90 3.74 1.04", "O -0.21 -3.68 1.60", "O -1.43 -3.68 -0.93", "Hf -1.97 -2.70 2.33", "O -3.40 -1.74 -1.49", "O -3.58 -1.70 1.05", "Hf -1.96 2.34 -2.75", "O -0.74 3.75 -1.50", "O 1.91 3.38 -1.48", "O 3.84 1.35 -0.92", "O -4.10 0.66 -0.95", "O 2.42 0.65 -3.49", "Hf -1.96 -2.69 -2.76", "O -0.90 -1.32 -4.03", "O 1.22 0.66 4.19", "O 1.93 -1.70 3.62", "O -2.83 0.64 -3.43"], "highest_saddle": ["Cu 0.00 0.00 0.00", "O 0.85 -1.34 0.84", "O -0.33 1.79 -0.21", "O -1.99 -0.44 0.49", "O -0.61 -1.05 -1.90", "Hf 1.78 0.54 1.50", "Hf -1.71 0.72 -1.51", "Hf -1.17 -2.17 1.28", "Hf 1.20 -2.16 -1.31", "O 2.00 -0.41 -1.98", "O 0.17 1.58 2.43", "O 0.04 1.58 -2.62", "O 2.51 1.95 0.03", "O -0.60 -1.11 3.08", "O 3.34 -0.42 0.55", "Hf 1.13 2.95 -1.29", "O -2.83 1.91 -0.10", "Hf -1.16 3.00 1.25", "O -0.09 -3.46 -0.04", "O 2.10 -0.41 3.25", "O -3.32 -0.38 -2.08", "O -2.51 1.94 2.46", "Hf 3.76 0.60 -1.29", "Hf -3.79 0.59 1.23", "O 2.58 -3.10 -0.05", "O 0.61 3.96 0.51", "Hf -1.47 0.59 3.75", "O -2.73 -3.09 -0.02", "Hf 1.47 0.61 -3.82", "O 2.69 1.96 -2.54", "O 0.10 -3.44 -2.56", "O -2.64 2.10 -2.67", "O 2.85 1.94 2.59", "O 0.07 -3.52 2.51", "O -3.22 -0.41 3.04", "Hf -1.14 -2.07 -3.80", "Hf 1.12 -2.14 3.77"]}, "warnings_in_any_run_including_those_set_aside": {"cutoff_below_recommended": "The cutoff of 420 eV is below the recommended 500 eV.", "changed_orbitals": "An atom's p, d or f electrons moved to other orbitals or atoms between two SCF runs."}, "run_times": ["a first look at one charge, with several r²SCAN relaxations side by side, in our DFT code (97 atoms): 603 s on 16 vCPUs (AMD EPYC).", "a stretch of the search, which is many r²SCAN relaxations and elastic bands, in our DFT code, 2 runs (97 to 289 atoms): 3,686 to 4,927 s each on 16 vCPUs (AMD EPYC).", "r²SCAN single point, in our DFT code, 2 runs (97 atoms): 31 to 39 s each on 16 vCPUs (AMD EPYC).", "r²SCAN single point, at the higher cutoff and on the finer mesh, in our DFT code, 2 runs (289 atoms): 177 to 201 s each on 16 vCPUs (AMD EPYC).", "relaxations in r²SCAN and then in HSE06, in our DFT code (97 atoms): 130 s on 16 vCPUs (AMD EPYC).", "elastic bands in r²SCAN and then in HSE06, with their ends' relaxations, in our DFT code (97 atoms): 764 s on 16 vCPUs (AMD EPYC).", "HSE06 single point, in our DFT code (97 atoms): 105 s on 16 vCPUs (AMD EPYC).", "r²SCAN single points that test a closed shell against spin-polarised states, in our DFT code, 3 runs (97 to 289 atoms): 89 to 437 s each on 16 vCPUs (AMD EPYC)."]}